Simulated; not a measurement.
{"formula": "CuI", "space_group": "F-43m", "property": "each d shell's own U and V, and the gap and moments with them", "method": {"name": "linear response for U and V in r²SCAN, starting from the crystal as relaxed in r²SCAN+rVV10", "program": "dft", "settings": {"element": "Cu"}, "run_in": "r²SCAN+U+V", "as_run": ["Linear response in the DFT code, in r²SCAN, gives this crystal no U. Cu has a full d shell, with every orbital at least 98% filled, and a full shell barely responds to a shift of its levels, so that a U from it would mean nothing."], "in_general": "U, the repulsion within a d shell, and V, that with the ligands' p shells, come from their occupations' response to shifted levels, self-consistently in r²SCAN, on the ground state's structure and magnetic order. A U belongs to its functional and orbitals, here the 2+ ions'. Gaps missed measured ones by 0.4 eV on average in chlorides, bromides and chalcogenides, and 1 in oxides. MnF₂'s is over 3 eV too narrow. The DFT code calculates the states, their responses and each U and V. Our own scripts take means, gaps and orbitals' shares from its outputs, and the middle of any V that it gives only as a range."}, "values": {"mean_U_by_linear_response_in_r²SCAN_in_eV": null, "mean_V_to_the_ligands_by_linear_response_in_r²SCAN_in_eV": null, "band_gap_by_r²SCAN+U+V_in_eV": null, "band_gap_by_r²SCAN+U_with_its_own_U_and_no_V_in_eV": null, "largest_moment_of_an_atom_by_r²SCAN+U+V_in_μB": null}, "structure": {"cell": {"a": 5.981}, "sites": [["Cu", "4a", 0, 0, 0], ["I", "4c", 0.25, 0.25, 0.25]], "relaxed_in": "r²SCAN+rVV10", "starting_structure": "a measured one from the Crystallography Open Database"}, "notes_on_the_results": {"notes": ["Linear response in the DFT code, in r²SCAN, gives this crystal no U. Cu has a full d shell, with every orbital at least 98% filled, and a full shell barely responds to a shift of its levels, so that a U from it would mean nothing."]}, "run_times": {"this_calculation": ["r²SCAN+U+V ground state (2 atoms, 3×3×3 k-mesh): 1 s on 4 vCPUs (Intel Xeon)."]}}